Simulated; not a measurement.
{"material": "amorphous Zr₆₉Hf₂₄Al₇ oxynitride with 50% N", "nominal_atomic_percent": {"Al": 2.72, "Hf": 9.33, "N": 30.56, "O": 30.56, "Zr": 26.83}, "how_its_cells_were_made": "The learned potential PET-MAD-S 1.6 cooled 6 melts of about 100 atoms (starting temperature 4100 to 4500 K) at 90 to 99 K/ps, with its pressure corrected to DFT's, to 45% of their starting temperature, and then to 300 K in a few ps. VASP, in r²SCAN+rVV10 without spin, then relaxed each glass's atoms and volume at 0 K. Springs kept the hot anions from pairing. So fast a quench leaves more disorder than a real glass has, and the composition may really crystallise or unmix.", "cell": "Number 2 of 6. One cell's values scatter about the glass's.", "atoms_in_the_cell": {"Al": 3, "Hf": 10, "N": 31, "O": 32, "Zr": 27}, "structure": {"method": "A learned potential's quench, last relaxed in r²SCAN+rVV10 by our DFT code.", "cubic_cell_side_angstrom": 10.942, "positions_angstrom": {"Al": [[7.11, 0.88, 4.52], [9.32, 4.83, 2.81], [6.84, 10.72, 10.48]], "Hf": [[2.3, 2.3, 9.16], [8.42, 7.66, 5.17], [7.68, 9.95, 2.25], [10.9, 2.23, 6.92], [2.78, 4.35, 6.39], [7.97, 2.78, 9.15], [1.25, 5.75, 1.89], [4.02, 5.33, 1.05], [3.15, 7.5, 6.94], [10.53, 8.08, 2.88]], "N": [[7.07, 8.03, 1.96], [7.93, 7.19, 10.1], [2.79, 9.92, 0.23], [0.01, 4.15, 2.3], [3.95, 3.11, 7.68], [3.51, 3.76, 10.58], [8.78, 1.51, 5.45], [10.54, 7.24, 8.84], [9.57, 1.62, 8.33], [6.25, 10.17, 3.85], [9.35, 4.34, 9.39], [1.38, 6.29, 6.72], [1.43, 0.98, 7.91], [6.42, 7.55, 5.0], [4.27, 10.7, 7.26], [2.81, 4.49, 2.51], [8.26, 5.99, 6.39], [3.2, 1.53, 1.88], [0.7, 1.89, 10.72], [1.88, 9.19, 6.17], [5.38, 5.91, 2.58], [3.17, 5.87, 8.51], [5.43, 6.1, 10.7], [9.4, 6.43, 3.68], [7.14, 0.66, 8.92], [4.0, 1.11, 9.62], [5.97, 2.01, 3.58], [5.16, 7.93, 7.53], [8.45, 10.14, 0.27], [1.24, 7.08, 3.61], [10.83, 7.54, 1.0]], "O": [[6.2, 0.64, 1.06], [4.01, 5.81, 5.85], [4.04, 8.34, 5.1], [8.41, 0.89, 2.96], [3.46, 3.08, 4.79], [2.69, 6.82, 0.78], [6.5, 0.53, 6.22], [6.47, 5.64, 8.34], [1.22, 3.69, 7.9], [10.04, 4.01, 6.17], [2.26, 8.58, 8.79], [7.11, 2.98, 7.31], [1.28, 4.24, 4.95], [3.16, 0.06, 4.38], [5.62, 9.44, 10.09], [8.42, 4.6, 1.28], [10.3, 10.52, 6.21], [0.87, 1.52, 5.19], [5.72, 3.57, 1.53], [7.78, 9.18, 6.58], [0.22, 10.02, 10.93], [9.72, 9.84, 8.72], [8.75, 2.13, 0.16], [8.32, 3.6, 3.58], [6.21, 4.42, 5.15], [9.11, 9.43, 3.66], [3.89, 9.2, 2.64], [0.76, 9.84, 3.11], [0.84, 5.05, 10.77], [0.38, 1.4, 2.68], [10.35, 7.87, 5.82], [6.04, 2.99, 9.78]], "Zr": [[7.47, 2.52, 2.01], [8.12, 3.62, 5.66], [6.02, 7.5, 9.4], [10.23, 0.42, 4.22], [8.44, 0.15, 7.19], [1.7, 2.94, 3.41], [0.06, 5.84, 5.27], [4.69, 4.55, 9.06], [9.53, 8.41, 10.44], [2.37, 8.88, 4.04], [8.75, 6.01, 8.49], [1.51, 0.47, 1.18], [2.48, 0.2, 6.32], [1.67, 8.39, 10.79], [10.42, 3.63, 0.23], [0.15, 8.87, 7.34], [5.72, 9.43, 6.08], [4.59, 2.19, 0.37], [9.91, 0.51, 10.09], [3.81, 10.06, 9.32], [4.55, 0.28, 3.01], [4.95, 3.88, 3.66], [5.43, 7.9, 3.26], [7.0, 6.17, 1.13], [5.4, 1.52, 7.86], [6.05, 6.09, 6.34], [1.15, 5.64, 8.75]]}}, "density": {"method": "The volume that VASP's r²SCAN+rVV10 gave after the learned potential's quench.", "known_error": "It was 4% from the measured density (root mean square) in 45 oxide glasses and dense films.", "g_per_cm3": 6.69}, "thermal_conductivity": {"method": "Calculated by the harmonic theory of Allen and Feldman, in r²SCAN+rVV10 without spin, by our plane-wave PAW DFT code. That relaxed the cell's atoms again at its volume, to 0.003 eV/Å, and found its force constants by perturbation theory, at 500 eV and Γ. They were interpolated to 4×4×4 wavevectors, with the long-ranged forces of the Born charges. A mode's diffusivity sums its couplings to the others by the heat flux, and we gave that sum's delta function a Gaussian's standard deviation of 1.1 meV, which is four spacings of the lower half of the modes. The modes have Bose–Einstein statistics, and the structure is frozen at every temperature. Anharmonicity, the long free paths of sound waves, any electrons' heat and a film's interfaces are left out.", "known_error": "It usually reads low, and it failed its check on films. For about 55 bulk oxide glasses at room temperature, it gave a median 0.8 of the measured value, and 0.65 to 1.1 for eight in ten. About a quarter of those were measured as diffusivities, which we multiplied by our own heat capacities. For 19 oxide and nitride films the median was 0.8 too, but that range was 0.5 to 1.6, and it predicted the changes between one laboratory's films no better than assuming none. In–Zn and In–Ga–Zn oxides read 0.45 to 0.75, and no oxide of Hf or Zr could be checked. Other temperatures are nearly unchecked, and the cold values can be much lower still, as Si₃N₄'s was at 100 K.", "at_300_k_w_per_m_k": 0.873, "along_x_y_and_z_at_300_k_w_per_m_k": [0.899, 0.869, 0.851], "by_temperature_w_per_m_k": {"100 K": 0.41, "150 K": 0.585, "200 K": 0.714, "250 K": 0.807, "300 K": 0.873, "400 K": 0.955, "500 K": 1.0, "600 K": 1.03}}, "dielectric_response": {"method": "Perturbation theory in r²SCAN+rVV10 by our DFT code, on a shifted 2×2×2 mesh, with the ions' part from the harmonic modes at Γ. One soft mode can dominate that part in a cell.", "known_error": "These weren't themselves checked against measurements. In 356 oxide cells both constants were a median 2% above those of a method in VASP, whose static constant erred by about 25% against measured oxides. That one was 1.6 to 1.8 times too high for five of nine films with much La or Zr, and only 0.4 to 0.6 of the four highest measured constants, those of Nb₂O₅, SrTa₂O₆, LaLuO₃ and a bismuth borate.", "electronic_dielectric_constant": 6.36, "static_dielectric_constant": 29.0, "mean_born_charges_e": {"Al": 2.86, "Hf": 4.9, "N": -3.43, "O": -2.78, "Zr": 5.11}}, "run_times": ["r²SCAN+rVV10 relaxation, perturbation theory with a field and Allen–Feldman sums in our DFT code (103 atoms): 583 s on 16 vCPUs (AMD EPYC)."]}